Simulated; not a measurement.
{"formula": "Ta2O5", "space_group": "Pmmn", "property": "infrared spectrum", "method": {"name": "r²SCAN, from the harmonic vibrations at Γ and the Born charges", "program": "dft", "known_error": "In our tests of r²SCAN on 200 measured infrared and Raman lines of 41 crystals, half of the frequencies were within 1.6% and nine in ten within 7%, soft ones worst, but no intensity was compared with a measurement."}, "notes": ["By symmetry, the optical modes are 7Ag + 3B1g + 4B2g + 7B3g, seen in Raman spectra alone; 6B1u + 6B2u + 3B3u, seen in infrared spectra alone; and 3Au, seen in neither.", "Only a few kinds of bond are examined in naming a mode's motion, so it may also stretch others.", "The lines are at their harmonic, transverse frequencies. Stability away from Γ wasn't calculated. Intensities are areas, averaged over directions and for a mole of the formula as it's written. A relative one has the largest as 100, and is null where symmetry forbids the line. Brackets give the direction of the field that is absorbed. Only the main shares of the kinetic energy are given.", "The values leave out spin–orbit coupling.", "The remaining notes are on the crystal's structure and ground state.", "The gap in r²SCAN is typically 20 to 30% too narrow, by our tests."], "caution": "The crystal's structure or ground state is in some doubt; see the notes after the results.", "values": {"infrared_active_lines": 15, "strongest_line_cm-1": 595, "its_intensity_km_per_mol": 3619, "total_intensity_km_per_mol": 14907, "highest_polar_longitudinal_frequency_cm-1": 1007, "lines": [{"frequency_cm-1": 27, "symmetry": "Au", "relative_intensity": null, "raman_active": false, "kinetic_energy": "Ta 76%, O 24%"}, {"frequency_cm-1": 51, "symmetry": "Ag", "relative_intensity": null, "raman_active": true, "kinetic_energy": "Ta 95%"}, {"frequency_cm-1": 51, "symmetry": "B2u (∥ b)", "relative_intensity": 0, "raman_active": false, "kinetic_energy": "Ta 92%"}, {"frequency_cm-1": 57, "symmetry": "B3g", "relative_intensity": null, "raman_active": true, "kinetic_energy": "Ta 97%"}, {"frequency_cm-1": 89, "symmetry": "B2g", "relative_intensity": null, "raman_active": true, "kinetic_energy": "Ta 79%, O 21%"}, {"frequency_cm-1": 107, "symmetry": "B1g", "relative_intensity": null, "raman_active": true, "kinetic_energy": "Ta 98%"}, {"frequency_cm-1": 109, "symmetry": "B3u (∥ a)", "relative_intensity": 14, "raman_active": false, "kinetic_energy": "O 97%"}, {"frequency_cm-1": 145, "symmetry": "B3g", "relative_intensity": null, "raman_active": true, "kinetic_energy": "Ta 80%, O 20%"}, {"frequency_cm-1": 147, "symmetry": "B2g", "relative_intensity": null, "raman_active": true, "kinetic_energy": "O 84%, Ta 16%"}, {"frequency_cm-1": 157, "symmetry": "Au", "relative_intensity": null, "raman_active": false, "kinetic_energy": "O 79%, Ta 21%"}, {"frequency_cm-1": 182, "symmetry": "B1u (∥ c)", "relative_intensity": 8, "raman_active": false, "kinetic_energy": "Ta 63%, O 37%"}, {"frequency_cm-1": 188, "symmetry": "B2u (∥ b)", "relative_intensity": 30, "raman_active": false, "kinetic_energy": "O 87%"}, {"frequency_cm-1": 189, "symmetry": "B1g", "relative_intensity": null, "raman_active": true, "kinetic_energy": "O 99%"}, {"frequency_cm-1": 211, "symmetry": "B1u (∥ c)", "relative_intensity": 79, "raman_active": false, "kinetic_energy": "O 80%, Ta 20%"}, {"frequency_cm-1": 216, "symmetry": "B3u (∥ a)", "relative_intensity": 22, "raman_active": false, "kinetic_energy": "O 87%"}, {"frequency_cm-1": 219, "symmetry": "Ag", "relative_intensity": null, "raman_active": true, "kinetic_energy": "O 58%, Ta 42%"}, {"frequency_cm-1": 229, "symmetry": "B2g", "relative_intensity": null, "raman_active": true, "kinetic_energy": "O 96%"}, {"frequency_cm-1": 253, "symmetry": "B2u (∥ b)", "relative_intensity": 0, "raman_active": false, "kinetic_energy": "O 93%"}, {"frequency_cm-1": 256, "symmetry": "Ag", "relative_intensity": null, "raman_active": true, "kinetic_energy": "O 95%"}, {"frequency_cm-1": 257, "symmetry": "B3g", "relative_intensity": null, "raman_active": true, "kinetic_energy": "O 87%"}, {"frequency_cm-1": 281, "symmetry": "B3g", "relative_intensity": null, "raman_active": true, "kinetic_energy": "O 97%"}, {"frequency_cm-1": 282, "symmetry": "Ag", "relative_intensity": null, "raman_active": true, "kinetic_energy": "Ta 51%, O 49%"}, {"frequency_cm-1": 285, "symmetry": "B1u (∥ c)", "relative_intensity": 2, "raman_active": false, "kinetic_energy": "O 80%, Ta 20%"}, {"frequency_cm-1": 300, "symmetry": "Ag", "relative_intensity": null, "raman_active": true, "kinetic_energy": "O 100%"}, {"frequency_cm-1": 325, "symmetry": "B1u (∥ c)", "relative_intensity": 1, "raman_active": false, "kinetic_energy": "O 100%"}, {"frequency_cm-1": 371, "symmetry": "B2u (∥ b)", "relative_intensity": 34, "raman_active": false, "kinetic_energy": "O 95%", "motion": "stretches Ta–O"}, {"frequency_cm-1": 479, "symmetry": "B3g", "relative_intensity": null, "raman_active": true, "kinetic_energy": "O 99%", "motion": "stretches Ta–O"}, {"frequency_cm-1": 499, "symmetry": "Ag", "relative_intensity": null, "raman_active": true, "kinetic_energy": "O 95%", "motion": "stretches Ta–O"}, {"frequency_cm-1": 526, "symmetry": "Au", "relative_intensity": null, "raman_active": false, "kinetic_energy": "O 97%", "motion": "stretches Ta–O"}, {"frequency_cm-1": 526, "symmetry": "B3u (∥ a)", "relative_intensity": 69, "raman_active": false, "kinetic_energy": "O 97%", "motion": "stretches Ta–O"}, {"frequency_cm-1": 552, "symmetry": "B1u (∥ c)", "relative_intensity": 7, "raman_active": false, "kinetic_energy": "O 86%", "motion": "stretches Ta–O"}, {"frequency_cm-1": 563, "symmetry": "B3g", "relative_intensity": null, "raman_active": true, "kinetic_energy": "O 98%", "motion": "stretches Ta–O"}, {"frequency_cm-1": 576, "symmetry": "Ag", "relative_intensity": null, "raman_active": true, "kinetic_energy": "O 99%", "motion": "stretches Ta–O"}, {"frequency_cm-1": 581, "symmetry": "B2u (∥ b)", "relative_intensity": 0, "raman_active": false, "kinetic_energy": "O 99%", "motion": "stretches Ta–O"}, {"frequency_cm-1": 595, "symmetry": "B1u (∥ c)", "relative_intensity": 100, "raman_active": false, "kinetic_energy": "O 99%", "motion": "stretches Ta–O"}, {"frequency_cm-1": 678, "symmetry": "B2g", "relative_intensity": null, "raman_active": true, "kinetic_energy": "O 99%", "motion": "stretches Ta–O"}, {"frequency_cm-1": 678, "symmetry": "B1g", "relative_intensity": null, "raman_active": true, "kinetic_energy": "O 99%", "motion": "stretches Ta–O"}, {"frequency_cm-1": 860, "symmetry": "B2u (∥ b)", "relative_intensity": 44, "raman_active": false, "kinetic_energy": "O 99%", "motion": "stretches Ta–O"}, {"frequency_cm-1": 1005, "symmetry": "B3g", "relative_intensity": null, "raman_active": true, "kinetic_energy": "O 96%", "motion": "stretches Ta–O"}]}, "structure": {"origin_choice": 2, "cell": {"a": 3.837, "b": 13.004, "c": 3.876}, "sites": [["Ta", "4e", 0.25, 0.1041, 0.0299], ["O", "2a", 0.25, 0.25, 0.0062], ["O", "4e", 0.25, 0.1008, 0.5095], ["O", "4e", 0.25, 0.5649, 0.9973]], "relaxed_in": "r²SCAN", "starting_structure": "a calculated one from the Materials Project"}, "ground_state": {"method": "r²SCAN", "program": "dft", "energy_above_hull_meV_per_atom": 14, "magnetic_order": "none"}, "notes_on_the_results": {"notes": ["The Born charges, as means over directions and each element's atoms, are 7.53 for Ta and −3.01 for O. A line's dipole needn't follow from the mean Born charges, since their principal values run from −6.99 to −0.79 for O.", "The remaining notes are on the crystal's structure and ground state.", "The crystal lies 14 meV per atom above another structure of this formula, one built by analogy with a form of Nb₂O₅, in space group C2/c."]}, "run_times": {"this_property": ["r²SCAN DFPT Γ-point phonons, permittivity and Born charges with their ground state (14 atoms, 50 k-points, further k-points of its own for the field's response): 19 s on 16 vCPUs (AMD EPYC)."]}}